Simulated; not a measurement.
{"formula": "CeVOTe2", "space_group": "C2/m", "property": "orbital make-up of the electronic states", "method": {"name": "r²SCAN, with Löwdin's projections of the states", "program": "our DFT code", "known_error": "In our tests on 61 crystals, our DFT code and VASP agreed within 0.05 eV on a centre and 1 point on a share nine times in ten, but another choice of orbitals often changes a share by 10 to 60% of itself, and typically moves a centre by 0.1 eV, or by 0.3 for an early metal's d and 0.7 for a metal's p."}, "notes": ["Our DFT code projects the states on free atoms' orbitals, made orthogonal by Löwdin's method, and our own script averages over energy, so counts and shares are approximate.", "A shell's centre is the mean energy of the middle 80% of its filled states, over all its element's atoms, and its marks are the means around their 10% and 90% points. Its count includes its share of the bonds, so a formally empty shell has one too.", "What a shell has below the lowest energy that is counted, as in the 2s bands of N, O and F, is left out, so its count can be short.", "Energies are from the Fermi level, and states are counted down to −12 eV, or −17 for Te 5s. A shell may have gaps between its marks, so its centre is a mean and needn't be a level. Weight in a distant band can pull a mark far out, and the centre too.", "Densities of states are of both spins, and are converged to about 5%, except beside narrow peaks and in dips. Those at the Fermi level are averaged over about 0.1 eV, so beside a steep edge they take in its tail.", "The rest of the states lies in shells that aren't named, such as most elements' outer s, or in no orbital, as between the atoms. Most metals' empty p shells aren't projected on, so their neighbours' counts and shares take in part of that weight.", "The d shell of Ce is wide enough to take in part of the neighbours' states, so its weight in the filled states and at the Fermi level can be too high.", "These states are calculated without spin–orbit coupling, which would split Ce 4f and Te 5p.", "The remaining notes are on the crystal's structure and ground state.", "r²SCAN leaves the 4f electron of trivalent Ce at the Fermi level, which can make an insulator a metal. A partly filled 4f shell has several states in r²SCAN, and a calculation can end in one that is up to 0.1 eV per atom above the lowest.", "r²SCAN can give a metal moments that are too large, or that the real one lacks, and can choose the wrong order."], "values": {"filled_shells": {"Ce 5d": {"electrons_per_atom": 1.6, "centre_eV": -4.19, "lower_mark_eV": -8.4, "upper_mark_eV": -1.5}, "Ce 4f": {"electrons_per_atom": 1.2, "centre_eV": -0.65, "lower_mark_eV": -3.7, "upper_mark_eV": 0.0}, "V 3d": {"electrons_per_atom": 3.7, "centre_eV": -1.32, "lower_mark_eV": -4.1, "upper_mark_eV": -0.3}, "O 2p": {"electrons_per_atom": 4.8, "centre_eV": -4.7, "lower_mark_eV": -5.5, "upper_mark_eV": -3.2}, "Te 5s": {"electrons_per_atom": 1.8, "centre_eV": -11.15, "lower_mark_eV": -11.8, "upper_mark_eV": -9.5}, "Te 5p": {"electrons_per_atom": 4.5, "centre_eV": -2.72, "lower_mark_eV": -4.6, "upper_mark_eV": -1.0}}, "states_at_the_fermi_level_per_eV_per_atom": 0.64, "mean_states_per_eV_per_atom_in_ranges_from_the_fermi_level": {"−1.5 to 0 eV": 0.7, "−0.3 to 0 eV": 0.94, "0 to 0.3 eV": 0.48, "0 to 1.5 eV": 1.19}, "shares_at_the_fermi_level_percent": {"Ce 4f": 57, "V 3d": 25, "Te 5p": 14, "Ce 5d": 2, "O 2p": 1, "the rest": 1}, "states_at_the_fermi_level_per_eV_per_atom_of_its_element": {"Ce 5d": 0.058, "Ce 4f": 1.84, "V 3d": 0.8, "O 2p": 0.041, "Te 5s": 0.007, "Te 5p": 0.22}}, "structure": {"cell": {"a": 12.066, "b": 4.053, "c": 9.271, "beta": 93.82}, "sites": [["Ce", "4i", 0.2175, 0, 0.3373], ["V", "2a", 0, 0, 0], ["V", "2d", 0, 0.5, 0.5], ["O", "4i", 0.3308, 0, 0.55], ["Te", "4i", 0.0588, 0, 0.7058], ["Te", "4i", 0.3552, 0, 0.9373]], "relaxed_in": "r²SCAN", "starting_structure": "a calculated one, made by putting other elements into a structure from the Materials Project or the Crystallography Open Database and relaxing it with the learned potential PET-OMat"}, "ground_state": {"method": "r²SCAN", "program": "our DFT code", "energy_above_hull_meV_per_atom": 44, "magnetic_order": "ferromagnetic"}, "notes_on_the_results": {"notes": ["Within 1.5 eV of the Fermi level the density of states, per eV and atom and averaged over about 0.1 eV, is highest (4.40) at the upper end of that range. Within 1.5 eV of the Fermi level it is lowest (0.20) at +0.55 eV."]}, "run_times": {"this_property": ["Our DFT code, r²SCAN single point with density of states (10 atoms, 324 k-points, 2,023-point k-mesh for the density of states, spin-polarised): 3.1 min on 16 vCPUs (Intel Xeon)."]}}